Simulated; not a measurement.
{"formula": "La4Zr3O12", "space_group": "P1", "property": "point defect", "of": {"defect": "La on Zr's site", "site": ["Zr", "1a", 0.8445, 0.7008, 0.4631]}, "method": {"name": "HSE06 supercell at one k-point, with the atoms held where r²SCAN left them after a search in PBEsol, and corrected for its size", "program": "VASP 6.6.1, with our DFT code for the band gap and the permittivities, and pydefect 0.10.1 for the correction", "known_error": "This sort of defect wasn't checked systematically, but donors' levels deeper than 0.1 eV were 0.3 eV from measured ones on average, and anion vacancies' 0.5 eV; it binds localised holes less deeply than our study in r²SCAN, by up to 2 eV in the widest gaps."}, "notes": ["VASP then ran HSE06 on four of the defect's structures and on the perfect cell, with the atoms held. Those are the states that were stable in r²SCAN or might become so, with any other spin that lay lowest in PBEsol but that neither of the two could hold, and the hybrid hasn't tested any other charge. The valence-band top is the perfect cell's highest level, moved by r²SCAN's step from its k-point to the true top, and the gap of 5.5 eV is HSE06's by our DFT code.", "Where La has a partly filled d or f shell, its levels are less sure, since its structures and spins come from semilocal functionals, and a hybrid too can misplace such a shell. Much of the conduction-band bottom lies on La, whose 4f levels r²SCAN misplaces, so the defect's levels are less sure than usual.", "This La has no valence electron left to give once the defect's charge is −1, so at +1 the further holes are on the host's atoms. Only the nearest neighbours are listed, so longer bonds may be left out.", "The remaining notes are on the crystal's structure and ground state.", "The gap in r²SCAN is typically 20 to 30% too narrow, by our tests."], "caution": "Some of these results are doubtful; see the notes after them.", "values": {"host_band_gap_eV": 5.47, "stable_charges": null, "transition_levels": [{"charges": "+1/-1", "above_valence_band_eV": null, "below_conduction_band_eV": null}]}, "structure": {"cell": {"a": 6.622, "b": 6.635, "c": 6.638, "alpha": 98.03, "beta": 98.81, "gamma": 100.44}, "sites": [["La", "1a", 0, 0, 0], ["La", "1a", 0.0981, 0.2662, 0.5671], ["La", "1a", 0.4024, 0.788, 0.7201], ["La", "1a", 0.5629, 0.0938, 0.2636], ["Zr", "1a", 0.3245, 0.5352, 0.1561], ["Zr", "1a", 0.7177, 0.4068, 0.8758], ["Zr", "1a", 0.8445, 0.7008, 0.4631], ["O", "1a", 0.023, 0.3791, 0.9584], ["O", "1a", 0.1016, 0.9446, 0.6737], ["O", "1a", 0.1052, 0.5824, 0.4159], ["O", "1a", 0.275, 0.2513, 0.2676], ["O", "1a", 0.2855, 0.81, 0.0546], ["O", "1a", 0.3974, 0.4544, 0.8392], ["O", "1a", 0.5244, 0.7588, 0.4076], ["O", "1a", 0.6384, 0.0971, 0.9184], ["O", "1a", 0.663, 0.4872, 0.1846], ["O", "1a", 0.7522, 0.3183, 0.5696], ["O", "1a", 0.7701, 0.6994, 0.7692], ["O", "1a", 0.8801, 0.9529, 0.3097]], "relaxed_in": "r²SCAN", "starting_structure": "a guess, made by putting other elements into another crystal's structure, and relaxing or resizing it with learned potentials"}, "ground_state": {"method": "r²SCAN", "program": "our DFT code", "energy_above_hull_meV_per_atom": 65, "magnetic_order": "none"}, "notes_on_the_results": {"notes": ["Charges from +3 to −1 were calculated, in a supercell of 57 atoms whose images lie 9.5 Å apart. There, at one mean-value k-point, away from Γ, VASP relaxed 17 defect structures with PBEsol, and then, with r²SCAN, the best at each charge that the defect held. A relaxation stops, often at its first step in the second functional, once it is predicted to gain under 4 meV more in the first or 8 meV in the second, and that gain is counted. One that runs out of steps may have up to 50 meV left. The size correction (after Kumagai and Oba) uses a static permittivity of 22 to 30 by axis. Of three sites it is on the one that is lowest at a charge of −1, by 0.04 and 0.73 eV in PBEsol. Its other charges were started only there, and on another site its levels may differ.", "The study in r²SCAN has these doubts. A hole traps itself beside it by 1.07 eV, and in the perfect crystal by 1.03 eV, so the defect hardly binds it, and the energy and levels at a charge of 0 aren't counted. The hybrid ran only on its structures, so a level beside a charge of 0 isn't settled here either.", "As the Fermi level rises through the gap, the defect's charge seems to go from +1 to −1. (+1/−1) isn't settled, and came out 1.09 eV above the valence-band top and 4.38 eV below the conduction-band bottom. It takes more than one electron at once (negative U), and there the charge 0 lies 0.20 eV higher.", "Counting from the valence-band top, the study from r²SCAN's energies, in the same gap, has (+1/0) at 0.89 eV; (0/−1) at 1.07 eV. That study's energy at a charge of 0 isn't plain r²SCAN's, whose self-interaction tends to spread a carrier. The trapped hole's energy is taken from its orbital, as calculated in the same structure without that carrier. Not all of that study's levels are settled.", "At a charge of −1, it has 7 O at 2.37 to 2.63 Å, where Zr had 7 O at 2.07 to 2.72 Å. At a charge of +1, it has 7 O at 2.31 to 2.63 Å, where Zr had 7 O at 2.07 to 2.72 Å, and one O atom has moved 1.2 Å off its site, and two O have formed a bond of 1.48 Å.", "At a charge of +1, HSE06 leaves a force of 0.8 eV/Å, net of any in the perfect cell, on an atom, so that state might gain up to some tenths of an eV by relaxing. With self-interaction taken out, the study in r²SCAN traps a hole 1.07 eV from the valence-band top, at a charge of 0. Methods can differ by half an eV or more on such a carrier, even on one structure.", "HSE06 often makes so wide a gap too narrow, by a few tenths of an eV or, in the widest, by over 2 eV, so levels may lie further from one edge or both than is given, and one just inside the true gap may be missed.", "The remaining notes are on the crystal's structure and ground state.", "Another structure of this formula, one built by analogy with a form of Y₄Zr₃O₁₂, in space group P-1, lies 24 meV per atom below the crystal."]}, "run_times": {"this_property": ["Our DFT code, r²SCAN single point (19 atoms, 36 k-points): 22 s on 4 vCPUs (AMD EPYC).", "Our DFT code, HSE06 single point with band energies (19 atoms, 3×3×3 k-mesh, bands at 6 k-points): 2.9 min on 16 vCPUs (AMD EPYC).", "Our DFT code, r²SCAN single point with band energies (19 atoms, 75 k-points, bands at 4 k-points): 12 s on 16 vCPUs (AMD EPYC).", "Our DFT code, r²SCAN DFPT Γ-point phonons, permittivity and Born charges with their ground state (19 atoms, 36 k-points, further k-points of its own for the field's response): 81 s on 16 vCPUs (AMD EPYC).", "pydefect, finite-size charge corrections, 28 runs: 2 to 5 s each on 4 vCPUs, summing to 75 s.", "Its runs, timed or not, include those on the perfect crystal, and the semilocal search for the defect's structures."]}}